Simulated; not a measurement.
{"formula": "Pu3CSb", "space_group": "Pm-3m", "property": "Mössbauer parameters", "of": {"nucleus": "121Sb"}, "method": {"name": "r²SCAN", "program": "dft", "known_error": "In our tests its isomer shifts missed 16 measured ones by 0.5 mm/s on average, and its quadrupole couplings missed 83 measured ones of various elements, three of them Sb's, by 10% in the median."}, "notes": ["The parameters are for atoms at rest. Velocities are for the γ ray of 37.13 keV.", "The hyperfine field rests on the calculated magnetic order, leaves out its orbital and dipolar parts, and isn't given as a value. At Sb in Pd₂MnSb it was 15% too large (Phys. Rev. C 13, OSTI 7362589).", "The isomer shift is against InSb, from the density at the nucleus by a straight line that is fitted to the measured shifts of 16 sites. In our tests that line put InSb itself at +0.47 mm/s, and not at zero. How well it ranks similar crystals hasn't been tested.", "The values leave out spin–orbit coupling.", "The remaining notes are on the crystal's structure and ground state.", "A partly filled 5f shell has several states in r²SCAN, and a calculation can end in one that is up to 0.1 eV per atom above the lowest, with another gap and another ranking of the magnetic orders. In our tests, r²SCAN's volumes for metals with moments on plutonium ran from 6% too small to 10% too large.", "The ground state's moments on plutonium are the spins alone, without the orbital moments that spin–orbit coupling brings. The real moments on plutonium, and their order, may be quite different, and in many such metals they vanish.", "DFT can miss strong correlation in the 5f bands of plutonium, so the real states at the Fermi level may be quite different.", "r²SCAN can give a metal moments that are too large, or that the real one lacks, and can choose the wrong order."], "caution": "The crystal's structure or ground state is in some doubt; see the notes after the results.", "values": {"sites": {"Sb": {"isomer_shift_mm_per_s": 1.63, "quadrupole_coupling_mm_per_s": 0, "contact_hyperfine_field_T": null}}}, "structure": {"cell": {"a": 4.924}, "sites": [["Pu", "3c", 0, 0.5, 0.5], ["C", "1b", 0.5, 0.5, 0.5], ["Sb", "1a", 0, 0, 0]], "relaxed_in": "r²SCAN", "starting_structure": "a calculated one from the Open Quantum Materials Database"}, "ground_state": {"method": "r²SCAN", "program": "dft", "energy_above_hull_meV_per_atom": 0, "magnetic_order": "ferromagnetic"}, "notes_on_the_results": {"notes": ["At Sb the calculation gives a contact hyperfine field of −25.3 T, counted as positive along the crystal's net spin moment.", "By Löwdin's projections, Sb's valence shell holds 1.34 s and 3.37 p electrons. These counts move charge from anions to cations, so they compare only between sites with like neighbours, and to about 0.03 electron. In a few test crystals an s electron was worth about −19 mm/s of shift, and a p electron +1.", "The remaining notes are on the crystal's structure and ground state.", "Spin–orbit coupling takes the ground state's density of states at the Fermi level from 1.94 to 1.07 per eV per atom. So large a change may come from a sharp peak, and is then unreliable."]}, "run_times": {"this_property": ["r²SCAN single point with electric field gradients, 2 runs (5 atoms, spin-polarised): 57 s (1,458 k-points) and 99 s (3,456 k-points) on 4 vCPUs (Intel Xeon).", "r²SCAN single point (5 atoms, 686 k-points, spin-polarised): 30 s on 4 vCPUs (Intel Xeon).", "Together these used 12 vCPU-minutes."]}}